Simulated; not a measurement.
{"formula": "Sc3Zr8", "space_group": "C2/m", "property": "orbital make-up of the electronic states", "method": {"name": "r²SCAN, with Löwdin's projections of the states", "program": "our DFT code", "known_error": "In our tests on 61 crystals, our DFT code and VASP agreed within 0.05 eV on a centre and 1 point on a share nine times in ten, but another choice of orbitals often changes a share by 10 to 60% of itself, and typically moves a centre by 0.1 eV, or by 0.3 for an early metal's d and 0.7 for a metal's p."}, "notes": ["Our DFT code projects the states on free atoms' orbitals, made orthogonal by Löwdin's method, and our own script averages over energy, so counts and shares are approximate.", "A shell's centre is the mean energy of the middle 80% of its filled states, over all its element's atoms, and its marks are the means around their 10% and 90% points. Its count includes its share of the bonds, so a formally empty shell has one too.", "Energies are from the Fermi level, and states are counted down to −17 eV. A shell may have gaps between its marks, so its centre is a mean and needn't be a level. Weight in a distant band can pull a mark far out, and the centre too.", "Densities of states are of both spins, and are converged to about 5%, except beside narrow peaks and in dips. Those at the Fermi level are averaged over about 0.1 eV, so beside a steep edge they take in its tail.", "The rest of the states lies in shells that aren't named, such as most elements' outer s, or in no orbital, as between the atoms. Most metals' empty p shells aren't projected on, so their neighbours' counts and shares take in part of that weight.", "The d shell of Sc is wide enough to take in part of the neighbours' states, so its weight in the filled states and at the Fermi level can be too high."], "values": {"filled_shells": {"Sc 3d": {"electrons_per_atom": 1.7, "centre_eV": -1.22, "lower_mark_eV": -2.4, "upper_mark_eV": -0.2}, "Zr 4d": {"electrons_per_atom": 3.2, "centre_eV": -1.28, "lower_mark_eV": -2.5, "upper_mark_eV": -0.3}}, "states_at_the_fermi_level_per_eV_per_atom": 1.51, "mean_states_per_eV_per_atom_in_ranges_from_the_fermi_level": {"−1.5 to 0 eV": 1.26, "−0.3 to 0 eV": 1.28, "0 to 0.3 eV": 1.43, "0 to 1.5 eV": 1.36}, "shares_at_the_fermi_level_percent": {"Zr 4d": 65, "Sc 3d": 20, "the rest": 15}, "states_at_the_fermi_level_per_eV_per_atom_of_its_element": {"Sc 3d": 1.1, "Zr 4d": 1.34}}, "structure": {"cell": {"a": 10.195, "b": 4.526, "c": 11.59, "beta": 105.13}, "sites": [["Sc", "2a", 0, 0, 0], ["Sc", "4i", 0.0913, 0, 0.6379], ["Zr", "4i", 0.1811, 0, 0.2728], ["Zr", "4i", 0.2719, 0, 0.9091], ["Zr", "4i", 0.3606, 0, 0.5451], ["Zr", "4i", 0.4553, 0, 0.1806]], "relaxed_in": "r²SCAN", "starting_structure": "a calculated one from the Alexandria database"}, "ground_state": {"method": "r²SCAN", "program": "our DFT code", "energy_above_hull_meV_per_atom": 77, "magnetic_order": "none"}, "notes_on_the_results": {"notes": ["Within 1.5 eV of the Fermi level the density of states, per eV and atom and averaged over about 0.1 eV, is highest (1.53) at +0.50 eV. Within 1.5 eV of the Fermi level it is lowest (1.12) at −0.30 eV."]}, "run_times": {"this_property": ["Our DFT code, r²SCAN single point with density of states (11 atoms, 324 k-points, 1,536-point k-mesh for the density of states): 48 s on 16 vCPUs (AMD EPYC)."]}}